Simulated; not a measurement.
{"formula": "CaSO3", "space_group": "Ama2", "property": "effective masses", "method": {"name": "r²SCAN without spin–orbit coupling or phonons, as the bare bands' conductivity masses, averaged over each edge's carriers at 300 K", "program": "The DFT code and BoltzTraP2 26.3.1", "known_error": "In our tests against HSE06 with spin–orbit coupling, r²SCAN's mean masses were 8% off for the electrons of 12 semiconductors and 13% off for the holes of nine, which were mostly too light."}, "notes": ["A carrier's mass is the harmonic mean over directions.", "The distance to the next band is the least at one k-point, among the states within 0.1 eV of the edge.", "Values are capped at 50 mₑ. A heavier mass is only rough, and the interpolation's noise can make it far too light.", "Coordinates of k are in the reciprocal axes of the conventional cell.", "The remaining notes are on the crystal's structure and ground state.", "The gap in r²SCAN is typically 20 to 30% too narrow, by our tests."], "structure": {"cell": {"a": 8.321, "b": 7.001, "c": 4.793}, "sites": [["Ca", "4a", 0, 0, 0], ["S", "4b", 0.25, 0.0731, 0.4666], ["O", "4b", 0.25, 0.0747, 0.7865], ["O", "8c", 0.1008, 0.1893, 0.3868]], "relaxed_in": "r²SCAN", "starting_structure": "a calculated one from the Alexandria database"}, "values": {"electron_mass_mₑ": 2.3, "electron_masses_by_direction_mₑ": {"along c": 1.5, "along a": 2.6, "along b": 4.2}, "electron_density_of_states_mass_mₑ": 5.0, "effective_density_of_conduction_states_at_300_K_per_cm3": 2.8e+20, "conduction_bottom_at": "zone-boundary point k = (0.5, 0.5, 0.5)", "distance_to_the_next_conduction_band_eV": 0.08, "hole_mass_mₑ": 2.8, "hole_masses_by_direction_mₑ": {"along b": 1.3, "along c": 3.2, "along a": "over 50"}, "hole_density_of_states_mass_mₑ": 7.8, "effective_density_of_valence_states_at_300_K_per_cm3": 5.5e+20, "valence_top_at": "zone-boundary point k = (0, 0.5, 0.5)", "distance_to_the_next_valence_band_eV": 0.53}, "ground_state": {"method": "r²SCAN", "program": "dft", "energy_above_hull_meV_per_atom": 142, "magnetic_order": "none"}, "notes_on_the_results": {"notes": ["The valence band comes within 0.02 eV of its top at the zone-boundary point k = (0.5, 0.5, 0.5) too.", "Holes, whose edge lies at the zone-boundary point k = (0, 0.5, 0.5): 1.33 mₑ along b, 3.21 along c and 650 along a, with a harmonic mean of 2.81. Their band comes within 0.02 eV of that edge at the zone-boundary point k = (0.5, 0.5, 0.5), where the gap counts as direct. Their density-of-states mass, with all bands and valleys, is 7.84 mₑ. At the edge's own wavevector, the next band lies 0.90 eV lower. Among the states within 0.1 eV of the edge, that vertical distance falls to about 0.53 eV.", "The remaining notes are on the crystal's structure and ground state.", "Another structure of this formula, one built by analogy with a form of CaSeO₃, in space group P2_1/c, lies 57 meV per atom below the crystal."]}, "run_times": {"this_property": ["r²SCAN single point with band energies, 2 runs (10 atoms, 96 k-points): 6 s (bands at 1 k-point) and 14 s (bands at 80 k-points) on 4 vCPUs (AMD EPYC).", "r²SCAN single point with band energies, 4 runs (10 atoms, 96 k-points): from 7 s (bands at 254 k-points) to 10 s (bands at 320 k-points) on 16 vCPUs (AMD EPYC), summing to 34 s.", "BoltzTraP2, band interpolation and Boltzmann transport (10 atoms, 5 bands, 572 irreducible k-points): 8 s on 4 vCPUs (AMD EPYC).", "Together these used 11 vCPU-minutes."]}}